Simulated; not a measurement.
{"formula": "Bi3(TeO6)(BO3)", "space_group": "P6_3", "property": "infrared spectrum", "method": {"name": "r²SCAN, from the harmonic vibrations at Γ and the Born charges", "program": "dft", "known_error": "In our tests of r²SCAN on 200 measured infrared and Raman lines of 41 crystals, half of the frequencies were within 1.6% and nine in ten within 7%, soft ones worst, but no intensity was compared with a measurement."}, "notes": ["By symmetry, the optical modes are 14E2, seen in Raman spectra alone; 13A + 13E1, seen in both Raman and infrared spectra; and 14B, seen in neither.", "Only a few kinds of bond are examined in naming a mode's motion, so it may also stretch others.", "The lines are at their harmonic, transverse frequencies. Stability away from Γ wasn't calculated. Intensities are areas, averaged over directions and for a mole of the formula as it's written. A relative one has the largest as 100, and is null where symmetry forbids the line. Brackets give the direction of the field that is absorbed. Only the main shares of the kinetic energy are given.", "r²SCAN can greatly overstate the polar distortion of a salt of Pb or Bi, and the frequencies and the static permittivity may then be well off.", "The values leave out spin–orbit coupling.", "The remaining notes are on the crystal's structure and ground state.", "With spin–orbit coupling a gap in r²SCAN is usually too narrow, so it needn't be nearer the real one than the gap without."], "structure": {"cell": {"a": 8.798, "c": 5.87}, "sites": [["Bi", "6c", 0.0491, 0.3466, 0], ["B", "2a", 0, 0, 0.1851], ["Te", "2b", "1/3", "2/3", 0.5275], ["O", "6c", 0.079, 0.1799, 0.6798], ["O", "6c", 0.1249, 0.5842, 0.7161], ["O", "6c", 0.2141, 0.7538, 0.3395]], "relaxed_in": "r²SCAN", "starting_structure": "a measured one from the Crystallography Open Database"}, "values": {"infrared_active_lines": 26, "strongest_line_cm-1": 1280, "its_intensity_km_per_mol": 2983, "total_intensity_km_per_mol": 13956, "highest_polar_longitudinal_frequency_cm-1": 1315, "lines": [{"frequency_cm-1": 62, "symmetry": "B", "relative_intensity": null, "raman_active": false, "kinetic_energy": "Bi 88%"}, {"frequency_cm-1": 69, "symmetry": "E1 (⊥ c)", "relative_intensity": 1, "raman_active": true, "kinetic_energy": "Bi 89%"}, {"frequency_cm-1": 71, "symmetry": "E2", "relative_intensity": null, "raman_active": true, "kinetic_energy": "Bi 85%"}, {"frequency_cm-1": 81, "symmetry": "A (∥ c)", "relative_intensity": 0, "raman_active": true, "kinetic_energy": "Bi 83%"}, {"frequency_cm-1": 85, "symmetry": "E2", "relative_intensity": null, "raman_active": true, "kinetic_energy": "Bi 88%"}, {"frequency_cm-1": 87, "symmetry": "E1 (⊥ c)", "relative_intensity": 0, "raman_active": true, "kinetic_energy": "Bi 90%"}, {"frequency_cm-1": 89, "symmetry": "E2", "relative_intensity": null, "raman_active": true, "kinetic_energy": "Bi 86%"}, {"frequency_cm-1": 90, "symmetry": "B", "relative_intensity": null, "raman_active": false, "kinetic_energy": "Te 46%, O 33%, Bi 20%", "motion": "shifts TeO₆ groups"}, {"frequency_cm-1": 92, "symmetry": "A (∥ c)", "relative_intensity": 36, "raman_active": true, "kinetic_energy": "Te 37%, Bi 31%, O 29%", "motion": "shifts TeO₆ groups"}, {"frequency_cm-1": 118, "symmetry": "B", "relative_intensity": null, "raman_active": false, "kinetic_energy": "Bi 87%"}, {"frequency_cm-1": 124, "symmetry": "A (∥ c)", "relative_intensity": 1, "raman_active": true, "kinetic_energy": "Bi 68%, O 28%"}, {"frequency_cm-1": 148, "symmetry": "B", "relative_intensity": null, "raman_active": false, "kinetic_energy": "Bi 83%"}, {"frequency_cm-1": 155, "symmetry": "E1 (⊥ c)", "relative_intensity": 3, "raman_active": true, "kinetic_energy": "O 75%, Bi 16%"}, {"frequency_cm-1": 158, "symmetry": "E2", "relative_intensity": null, "raman_active": true, "kinetic_energy": "O 89%"}, {"frequency_cm-1": 164, "symmetry": "A (∥ c)", "relative_intensity": 1, "raman_active": true, "kinetic_energy": "O 47%, Bi 39%"}, {"frequency_cm-1": 178, "symmetry": "E1 (⊥ c)", "relative_intensity": 38, "raman_active": true, "kinetic_energy": "O 58%, Bi 23%, Te 17%"}, {"frequency_cm-1": 185, "symmetry": "E2", "relative_intensity": null, "raman_active": true, "kinetic_energy": "O 61%, Bi 17%, Te 16%"}, {"frequency_cm-1": 199, "symmetry": "A (∥ c)", "relative_intensity": 8, "raman_active": true, "kinetic_energy": "O 99%", "motion": "turns TeO₆ groups"}, {"frequency_cm-1": 205, "symmetry": "E1 (⊥ c)", "relative_intensity": 21, "raman_active": true, "kinetic_energy": "O 89%"}, {"frequency_cm-1": 213, "symmetry": "B", "relative_intensity": null, "raman_active": false, "kinetic_energy": "O 87%", "motion": "shifts BO₃ groups"}, {"frequency_cm-1": 214, "symmetry": "E2", "relative_intensity": null, "raman_active": true, "kinetic_energy": "O 62%, Te 21%"}, {"frequency_cm-1": 234, "symmetry": "B", "relative_intensity": null, "raman_active": false, "kinetic_energy": "O 78%", "motion": "turns TeO₆ groups"}, {"frequency_cm-1": 248, "symmetry": "A (∥ c)", "relative_intensity": 0, "raman_active": true, "kinetic_energy": "O 96%", "motion": "bends TeO₆ groups"}, {"frequency_cm-1": 249, "symmetry": "E1 (⊥ c)", "relative_intensity": 34, "raman_active": true, "kinetic_energy": "O 78%", "motion": "stretches Bi–O"}, {"frequency_cm-1": 275, "symmetry": "E2", "relative_intensity": null, "raman_active": true, "kinetic_energy": "O 95%", "motion": "turns BO₃ groups"}, {"frequency_cm-1": 276, "symmetry": "B", "relative_intensity": null, "raman_active": false, "kinetic_energy": "O 96%", "motion": "bends TeO₆ groups"}, {"frequency_cm-1": 279, "symmetry": "A (∥ c)", "relative_intensity": 15, "raman_active": true, "kinetic_energy": "O 79%", "motion": "stretches Bi–O"}, {"frequency_cm-1": 290, "symmetry": "B", "relative_intensity": null, "raman_active": false, "kinetic_energy": "O 85%", "motion": "turns BO₃ groups"}, {"frequency_cm-1": 307, "symmetry": "E1 (⊥ c)", "relative_intensity": 4, "raman_active": true, "kinetic_energy": "O 85%", "motion": "bends TeO₆ groups"}, {"frequency_cm-1": 319, "symmetry": "E2", "relative_intensity": null, "raman_active": true, "kinetic_energy": "O 83%", "motion": "bends TeO₆ groups"}, {"frequency_cm-1": 399, "symmetry": "E1 (⊥ c)", "relative_intensity": 56, "raman_active": true, "kinetic_energy": "O 83%", "motion": "bends TeO₆ groups"}, {"frequency_cm-1": 407, "symmetry": "E2", "relative_intensity": null, "raman_active": true, "kinetic_energy": "O 92%", "motion": "bends TeO₆ groups"}, {"frequency_cm-1": 428, "symmetry": "A (∥ c)", "relative_intensity": 40, "raman_active": true, "kinetic_energy": "O 80%, Te 18%", "motion": "bends TeO₆ groups"}, {"frequency_cm-1": 457, "symmetry": "B", "relative_intensity": null, "raman_active": false, "kinetic_energy": "O 83%", "motion": "bends TeO₆ groups"}, {"frequency_cm-1": 485, "symmetry": "A (∥ c)", "relative_intensity": 0, "raman_active": true, "kinetic_energy": "O 99%", "motion": "bends TeO₆ groups"}, {"frequency_cm-1": 492, "symmetry": "E1 (⊥ c)", "relative_intensity": 44, "raman_active": true, "kinetic_energy": "O 92%", "motion": "bends TeO₆ groups"}, {"frequency_cm-1": 497, "symmetry": "E2", "relative_intensity": null, "raman_active": true, "kinetic_energy": "O 94%", "motion": "bends TeO₆ groups"}, {"frequency_cm-1": 537, "symmetry": "E2", "relative_intensity": null, "raman_active": true, "kinetic_energy": "O 96%", "motion": "stretches Te–O antisymmetrically"}, {"frequency_cm-1": 548, "symmetry": "B", "relative_intensity": null, "raman_active": false, "kinetic_energy": "O 97%", "motion": "bends TeO₆ groups"}, {"frequency_cm-1": 559, "symmetry": "E1 (⊥ c)", "relative_intensity": 3, "raman_active": true, "kinetic_energy": "O 99%", "motion": "stretches Te–O antisymmetrically"}, {"frequency_cm-1": 578, "symmetry": "B", "relative_intensity": null, "raman_active": false, "kinetic_energy": "O 89%", "motion": "stretches Te–O antisymmetrically"}, {"frequency_cm-1": 588, "symmetry": "A (∥ c)", "relative_intensity": 16, "raman_active": true, "kinetic_energy": "O 91%", "motion": "stretches Te–O antisymmetrically"}, {"frequency_cm-1": 596, "symmetry": "E2", "relative_intensity": null, "raman_active": true, "kinetic_energy": "O 95%", "motion": "bends BO₃ groups"}, {"frequency_cm-1": 602, "symmetry": "E1 (⊥ c)", "relative_intensity": 12, "raman_active": true, "kinetic_energy": "O 93%", "motion": "bends BO₃ groups"}, {"frequency_cm-1": 644, "symmetry": "E2", "relative_intensity": null, "raman_active": true, "kinetic_energy": "O 90%", "motion": "stretches Te–O antisymmetrically"}, {"frequency_cm-1": 646, "symmetry": "E1 (⊥ c)", "relative_intensity": 25, "raman_active": true, "kinetic_energy": "O 93%", "motion": "stretches Te–O antisymmetrically"}, {"frequency_cm-1": 686, "symmetry": "B", "relative_intensity": null, "raman_active": false, "kinetic_energy": "O 99%", "motion": "stretches Te–O symmetrically"}, {"frequency_cm-1": 690, "symmetry": "A (∥ c)", "relative_intensity": 6, "raman_active": true, "kinetic_energy": "O 76%, B 23%", "motion": "stretches Te–O symmetrically"}, {"frequency_cm-1": 693, "symmetry": "A (∥ c)", "relative_intensity": 3, "raman_active": true, "kinetic_energy": "B 55%, O 44%", "motion": "bends BO₃ groups"}, {"frequency_cm-1": 760, "symmetry": "B", "relative_intensity": null, "raman_active": false, "kinetic_energy": "B 79%, O 21%", "motion": "bends BO₃ groups"}, {"frequency_cm-1": 922, "symmetry": "B", "relative_intensity": null, "raman_active": false, "kinetic_energy": "O 100%", "motion": "stretches B–O symmetrically"}, {"frequency_cm-1": 933, "symmetry": "A (∥ c)", "relative_intensity": 0, "raman_active": true, "kinetic_energy": "O 100%", "motion": "stretches B–O symmetrically"}, {"frequency_cm-1": 1248, "symmetry": "E2", "relative_intensity": null, "raman_active": true, "kinetic_energy": "B 74%, O 26%", "motion": "stretches B–O antisymmetrically"}, {"frequency_cm-1": 1280, "symmetry": "E1 (⊥ c)", "relative_intensity": 100, "raman_active": true, "kinetic_energy": "B 75%, O 25%", "motion": "stretches B–O antisymmetrically"}]}, "ground_state": {"method": "r²SCAN", "program": "dft", "energy_above_hull_meV_per_atom": 0, "magnetic_order": "none"}, "notes_on_the_results": {"notes": ["The Born charges, as means over directions and each element's atoms, are 4.69 for Bi, 2.20 for B, 5.10 for Te and −2.37 for O. A line's dipole needn't follow from the mean Born charges, since their principal values run from 0.43 to 3.09 for B and from −3.39 to −1.06 for O.", "The remaining notes are on the crystal's structure and ground state.", "Without spin–orbit coupling, a wide gap in r²SCAN of an oxide of Bi is typically within about 10% of the measured edge of absorption."]}, "run_times": {"this_property": ["r²SCAN DFPT Γ-point phonons, permittivity and Born charges with their ground state (28 atoms, 36 k-points, further k-points of its own for the field's response): 1.8 min on 16 vCPUs (AMD EPYC)."]}}